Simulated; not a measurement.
{"formula": "RbLiCdS2", "space_group": "I-4m2", "property": "spin–orbit splittings at the band edges", "method": {"name": "r²SCAN with spin–orbit coupling", "program": "dft", "known_error": "In our tests on 11 semiconductors with no atom heavier than tellurium, r²SCAN's split-off energies were typically 5% under the measured ones (in Carrier and Wei, arXiv:cond-mat/0403409), while its gaps are usually too narrow, and its spin splittings have had only one test against measurement (Sakano et al., arXiv:1205.3005)."}, "notes": ["The bands, and so the gap, were made self-consistent with spin–orbit coupling, with no atom moved.", "The remaining notes are on the crystal's structure and ground state.", "The gap in r²SCAN+rVV10 is typically 20 to 30% too narrow, by our tests."], "structure": {"cell": {"a": 4.166, "c": 13.689}, "sites": [["Rb", "2a", 0, 0, 0], ["Li", "2c", 0, 0.5, 0.25], ["Cd", "2d", 0, 0.5, 0.75], ["S", "4e", 0, 0, 0.3556]], "relaxed_in": "r²SCAN+rVV10", "starting_structure": "a calculated one, made by putting other elements into a structure from the Materials Project or the Crystallography Open Database and relaxing it with the learned potential PET-OMat"}, "values": {"r²SCAN_gap_without_the_coupling_eV": 2.56, "r²SCAN_gap_with_the_coupling_eV": 2.56, "valence_top_at": "Γ", "conduction_bottom_at": "Γ", "valence_spin_splitting_meV": 0, "valence_spin_splitting_coefficient_α_eV_Å": "under 0.05", "conduction_spin_splitting_meV": 0, "conduction_spin_splitting_coefficient_α_eV_Å": "under 0.05"}, "ground_state": {"method": "r²SCAN+rVV10", "program": "dft", "energy_above_hull_meV_per_atom": 0, "magnetic_order": "none"}, "notes_on_the_results": {"notes": ["Without the coupling, the valence edge at Γ has three levels within 168 meV. With it, the second pair of levels there lies 152 meV lower than the first, and the third 198 meV lower. The closest fit to one threefold level has a split-off energy of 63 meV. That doesn't count as a value, since unrelated levels can fit an energy so far under their spread by chance.", "Without the coupling, the conduction edge isn't a threefold level that lies clear of the other bands, so it gets no split-off energy.", "Spins at the valence edge: the band's two branches lie within 1 meV of each other. Near Γ they have no splitting that is linear in k, or one with a coefficient under 0.05 eV Å. The fit gives about 0.025, which is too small to be resolved here.", "Spins at the conduction edge: the band's two branches lie within 1 meV of each other. Near Γ they have no splitting that is linear in k, or one with a coefficient under 0.05 eV Å."]}, "run_times": {"this_property": ["r²SCAN single point, 2 runs (5 atoms): 5 s (72 k-points) and 8 s (400 k-points) on 4 vCPUs (Intel Xeon).", "r²SCAN single point with band energies, 2 runs (5 atoms, 72 k-points): 3 s (bands at 3 k-points) and 7 s (bands at 54 k-points) on 4 vCPUs (Intel Xeon).", "r²SCAN+SOC single point with band energies (5 atoms, 72 k-points, with a search for the band edges over many further k-points): 10 s on 16 vCPUs (Intel Xeon).", "Together these used 4.2 vCPU-minutes."]}}